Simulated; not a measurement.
{"series": "On fluorinated rutile SnO₂(110), with 9.3 F per nm², one Sn atom takes one tfac after another", "what_changes": "their number", "about": "These values are gathered from the members' own records, and the series may have further members that aren't given here. A pair of members is compared in the methods that have both. The methods disagree on it if two put it in opposite orders, each by more than any stated margin, and it's otherwise too close to tell if one is within that margin. Signs are counted likewise. A percentage is null where the mean size is within the margin. Agreement between methods doesn't show that they're right.", "quantities": [{"quantity": "the energy to take up the last ligand from its acid, in eV", "methods_and_checks": ["A model of a step in thermal atomic layer etching. Materials and reagents are varied systematically, so this pair needn't be a known or workable etch. Each value is the energy of its equation's right side less the left, so a large positive one is a very unfavourable step. What isn't in square brackets is a gas. Each gas is the one written molecule, though some would condense or form dimers, as those of Al and Ga do strongly. Plane-wave PAW DFT, with no zero-point terms. Learned potentials proposed the structures, r²SCAN+rVV10 converged them, and any other method is a single point on those. RPBE has no dispersion term, so can put a state that dispersion binds, as it does a large adsorbed molecule, far too high. This sort missed our check against the temperatures at which chlorosilanes and TiCl₄ begin to etch fluoride powders, which tests only an order. Over 17 cases, the energy of an atom's whole removal from one flat face in r²SCAN+rVV10 put 28 of 38 like pairs (74%) in the measured order, where the mark was 75% and chance gives 50%. Those cases rest on seven slabs, and no other ligand or sort of surface was tested. With two or more ligands on the atom, one search alone can miss a far lower form. "], "members": [{"member": "1", "note": "[surface] + Htfac → [Sn with 1 tfac] + HF. tfac is trifluoroacetylacetonate. Its own record lists a doubt.", "r²SCAN+rVV10": 0.19, "HSE06-D3(BJ)": 0.24, "rev-vdW-DF2": 0.36, "RPBE": 1.41}, {"member": "2", "note": "[Sn with 1 tfac] + Htfac → [Sn with 2 tfac] + HF. With 2 tfac, 2 of the surface's own O have changed site. That state's energy includes this, on which the methods can differ much. With 2 tfac, the Sn atom has moved 2.1 Å from its site, and is already partly removed. tfac is trifluoroacetylacetonate. By a learned potential, the surface with 2 tfac on its Sn atom and 2 F fewer is metastable by about 0.8 eV. Its own record lists a doubt.", "r²SCAN+rVV10": 0.46, "HSE06-D3(BJ)": 0.45, "rev-vdW-DF2": 0.35, "RPBE": 0.72}, {"member": "3", "note": "[Sn with 2 tfac] + Htfac → [Sn with 3 tfac] + HF. With 2 tfac, 2 of the surface's own O have changed site. That state's energy includes this, on which the methods can differ much. With 2 tfac, the Sn atom has moved 2.1 Å from its site, and is already partly removed. With 3 tfac, 2 of the surface's own O have changed site. That state's energy includes this, on which the methods can differ much. With 3 tfac, the Sn atom has moved 6.3 Å from its site, and is already partly removed. tfac is trifluoroacetylacetonate. By a learned potential, the surface with 2 tfac on its Sn atom and 2 F fewer is metastable by about 0.8 eV. Its own record lists a doubt.", "r²SCAN+rVV10": 0.22, "HSE06-D3(BJ)": 0.2, "rev-vdW-DF2": 0.3, "RPBE": 0.99, "ωB97M-V": 0.05}, {"member": "4", "note": "[Sn with 3 tfac] + Htfac → [Sn with 4 tfac] + HF. With 3 tfac, 2 of the surface's own O have changed site. That state's energy includes this, on which the methods can differ much. With 3 tfac, the Sn atom has moved 6.3 Å from its site, and is already partly removed. With 4 tfac, 2 of the surface's own O have changed site. That state's energy includes this, on which the methods can differ much. With 4 tfac, the Sn atom has moved 5.7 Å from its site, and is already partly removed. tfac is trifluoroacetylacetonate. By a learned potential, the surface with 4 tfac on its Sn atom and 4 F fewer is metastable by about 0.2 eV. Its own record lists a doubt.", "r²SCAN+rVV10": 0.56, "HSE06-D3(BJ)": 0.7, "rev-vdW-DF2": 0.66, "ωB97M-V": 0.4}]}, {"quantity": "the energy for the atom to leave with its ligands, in eV", "methods_and_checks": ["A model of a step in thermal atomic layer etching. Materials and reagents are varied systematically, so this pair needn't be a known or workable etch. Each value is the energy of its equation's right side less the left, so a large positive one is a very unfavourable step. What isn't in square brackets is a gas. Each gas is the one written molecule, though some would condense or form dimers, as those of Al and Ga do strongly. Plane-wave PAW DFT, with no zero-point terms. Learned potentials proposed the structures, r²SCAN+rVV10 converged them, and any other method is a single point on those. RPBE has no dispersion term, so can put a state that dispersion binds, as it does a large adsorbed molecule, far too high. This sort missed our check against the temperatures at which chlorosilanes and TiCl₄ begin to etch fluoride powders, which tests only an order. Over 17 cases, the energy of an atom's whole removal from one flat face in r²SCAN+rVV10 put 28 of 38 like pairs (74%) in the measured order, where the mark was 75% and chance gives 50%. Those cases rest on seven slabs, and no other ligand or sort of surface was tested. With two or more ligands on the atom, one search alone can miss a far lower form. "], "members": [{"member": "1", "note": "[Sn with 1 tfac] → [vacancy] + SnF₃(tfac). Its own record lists a doubt.", "r²SCAN+rVV10": 5.43, "HSE06-D3(BJ)": 5.21, "rev-vdW-DF2": 4.15, "RPBE": 1.3}, {"member": "2", "note": "[Sn with 2 tfac] → [vacancy] + SnF₂(tfac)₂. With 2 tfac, 2 of the surface's own O have changed site. That state's energy includes this, on which the methods can differ much. With 2 tfac, the Sn atom has moved 2.1 Å from its site, and is already partly removed. By a learned potential, the surface with 2 tfac on its Sn atom and 2 F fewer is metastable by about 0.8 eV. Its own record lists a doubt.", "r²SCAN+rVV10": 4.39, "HSE06-D3(BJ)": 4.26, "rev-vdW-DF2": 3.36, "RPBE": 0.54, "ωB97M-V": 4.56}, {"member": "3", "note": "[Sn with 3 tfac] → [vacancy] + SnF(tfac)₃. With 3 tfac, 2 of the surface's own O have changed site. That state's energy includes this, on which the methods can differ much. With 3 tfac, the Sn atom has moved 6.3 Å from its site, and is already partly removed. Its own record lists a doubt.", "r²SCAN+rVV10": 4.64, "HSE06-D3(BJ)": 4.59, "rev-vdW-DF2": 3.58, "RPBE": 0.45, "ωB97M-V": 4.91}, {"member": "4", "note": "[Sn with 4 tfac] → [vacancy] + Sn(tfac)₄. With 4 tfac, 2 of the surface's own O have changed site. That state's energy includes this, on which the methods can differ much. With 4 tfac, the Sn atom has moved 5.7 Å from its site, and is already partly removed. By a learned potential, the surface with 4 tfac on its Sn atom and 4 F fewer is metastable by about 0.2 eV. Its own record lists a doubt.", "r²SCAN+rVV10": 4.39, "HSE06-D3(BJ)": 4.3, "rev-vdW-DF2": 3.27, "RPBE": -0.9, "ωB97M-V": 4.77}], "agreement": {"margin": 0.03, "all methods but RPBE": {"on_each_member's_sign": {"agree": 4, "disagree": 0}, "on_each_pair's_order": {"agree": 5, "disagree": 1}}, "all methods": {"on_each_member's_sign": {"agree": 3, "disagree": 1}, "on_each_pair's_order": {"agree": 4, "disagree": 2}}, "HSE06-D3(BJ) against r²SCAN+rVV10": {"on_each_member's_sign": {"agree": 4, "disagree": 0}, "on_each_pair's_order": {"agree": 5, "disagree": 0, "too_close_to_tell": 1}, "mean_difference": -0.122, "mean_absolute_difference_as_percent_of_the_mean_size": 2.6, "mean_absolute_difference_in_changes_between_members_as_percent_of_their_mean_size": 16.3}, "rev-vdW-DF2 against r²SCAN+rVV10": {"on_each_member's_sign": {"agree": 4, "disagree": 0}, "on_each_pair's_order": {"agree": 5, "disagree": 0, "too_close_to_tell": 1}, "mean_difference": -1.12, "mean_absolute_difference_as_percent_of_the_mean_size": 23.8, "mean_absolute_difference_in_changes_between_members_as_percent_of_their_mean_size": 24.0}, "ωB97M-V against r²SCAN+rVV10": {"on_each_member's_sign": {"agree": 3, "disagree": 0}, "on_each_pair's_order": {"agree": 2, "disagree": 0, "too_close_to_tell": 1}, "mean_difference": 0.273, "mean_absolute_difference_as_percent_of_the_mean_size": 6.1, "mean_absolute_difference_in_changes_between_members_as_percent_of_their_mean_size": 84.0}, "RPBE against r²SCAN+rVV10": {"on_each_member's_sign": {"agree": 3, "disagree": 1}, "on_each_pair's_order": {"agree": 4, "disagree": 1, "too_close_to_tell": 1}, "mean_difference": -4.37, "mean_absolute_difference_as_percent_of_the_mean_size": 92.6, "mean_absolute_difference_in_changes_between_members_as_percent_of_their_mean_size": 130.0}}}, {"quantity": "the energy of the whole removal from this site, in eV", "methods_and_checks": ["A model of a step in thermal atomic layer etching. Materials and reagents are varied systematically, so this pair needn't be a known or workable etch. Each value is the energy of its equation's right side less the left, so a large positive one is a very unfavourable step. What isn't in square brackets is a gas. Each gas is the one written molecule, though some would condense or form dimers, as those of Al and Ga do strongly. Plane-wave PAW DFT, with no zero-point terms. Learned potentials proposed the structures, r²SCAN+rVV10 converged them, and any other method is a single point on those. RPBE has no dispersion term, so can put a state that dispersion binds, as it does a large adsorbed molecule, far too high. This sort missed our check against the temperatures at which chlorosilanes and TiCl₄ begin to etch fluoride powders, which tests only an order. Over 17 cases, the energy of an atom's whole removal from one flat face in r²SCAN+rVV10 put 28 of 38 like pairs (74%) in the measured order, where the mark was 75% and chance gives 50%. Those cases rest on seven slabs, and no other ligand or sort of surface was tested. With two or more ligands on the atom, one search alone can miss a far lower form. "], "members": [{"member": "1", "note": "[surface] + Htfac → [vacancy] + SnF₃(tfac) + HF. Its own record lists a doubt.", "r²SCAN+rVV10": 5.62, "HSE06-D3(BJ)": 5.45, "rev-vdW-DF2": 4.5, "RPBE": 2.71, "ωB97M-V": 5.64}, {"member": "2", "note": "[surface] + 2 Htfac → [vacancy] + SnF₂(tfac)₂ + 2 HF. Its own record lists a doubt.", "r²SCAN+rVV10": 5.04, "HSE06-D3(BJ)": 4.95, "rev-vdW-DF2": 4.07, "RPBE": 2.67, "ωB97M-V": 5.02}, {"member": "3", "note": "[surface] + 3 Htfac → [vacancy] + SnF(tfac)₃ + 3 HF. Its own record lists a doubt.", "r²SCAN+rVV10": 5.51, "HSE06-D3(BJ)": 5.47, "rev-vdW-DF2": 4.59, "RPBE": 3.57, "ωB97M-V": 5.42}, {"member": "4", "note": "[surface] + 4 Htfac → [vacancy] + Sn(tfac)₄ + 4 HF. Its own record lists a doubt.", "r²SCAN+rVV10": 5.81, "HSE06-D3(BJ)": 5.88, "rev-vdW-DF2": 4.93, "RPBE": 4.47, "ωB97M-V": 5.69}], "agreement": {"margin": 0.03, "all methods but RPBE": {"on_each_member's_sign": {"agree": 4, "disagree": 0}, "on_each_pair's_order": {"agree": 5, "disagree": 1}}, "all methods": {"on_each_member's_sign": {"agree": 4, "disagree": 0}, "on_each_pair's_order": {"agree": 5, "disagree": 1}}, "HSE06-D3(BJ) against r²SCAN+rVV10": {"on_each_member's_sign": {"agree": 4, "disagree": 0}, "on_each_pair's_order": {"agree": 5, "disagree": 0, "too_close_to_tell": 1}, "mean_difference": -0.0575, "mean_absolute_difference_as_percent_of_the_mean_size": 1.7, "mean_absolute_difference_in_changes_between_members_as_percent_of_their_mean_size": 31.8}, "rev-vdW-DF2 against r²SCAN+rVV10": {"on_each_member's_sign": {"agree": 4, "disagree": 0}, "on_each_pair's_order": {"agree": 5, "disagree": 1}, "mean_difference": -0.972, "mean_absolute_difference_as_percent_of_the_mean_size": 17.7, "mean_absolute_difference_in_changes_between_members_as_percent_of_their_mean_size": 31.8}, "ωB97M-V against r²SCAN+rVV10": {"on_each_member's_sign": {"agree": 4, "disagree": 0}, "on_each_pair's_order": {"agree": 6, "disagree": 0}, "mean_difference": -0.0525, "mean_absolute_difference_as_percent_of_the_mean_size": 1.1, "mean_absolute_difference_in_changes_between_members_as_percent_of_their_mean_size": 20.2}, "RPBE against r²SCAN+rVV10": {"on_each_member's_sign": {"agree": 4, "disagree": 0}, "on_each_pair's_order": {"agree": 5, "disagree": 1}, "mean_difference": -2.14, "mean_absolute_difference_as_percent_of_the_mean_size": 38.9, "mean_absolute_difference_in_changes_between_members_as_percent_of_their_mean_size": 212.4}}}]}